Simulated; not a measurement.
{"formula": "Ba5Ga2Bi5", "space_group": "C2/m", "property": "orbital make-up of the electronic states", "method": {"name": "r²SCAN+rVV10, with Löwdin's projections of the states", "program": "our DFT code", "known_error": "In our tests on 61 crystals, our DFT code and VASP agreed within 0.05 eV on a centre and 1 point on a share nine times in ten, but another choice of orbitals often changes a share by 10 to 60% of itself, and typically moves a centre by 0.1 eV, or by 0.3 for an early metal's d and 0.7 for a metal's p."}, "notes": ["Our DFT code projects the states on free atoms' orbitals, made orthogonal by Löwdin's method, and our own script averages over energy, so counts and shares are approximate.", "A shell's centre is the mean energy of the middle 80% of its filled states, over all its element's atoms, and its marks are the means around their 10% and 90% points. Its count includes its share of the bonds, so a formally empty shell has one too.", "Energies are from the Fermi level, and states are counted down to −17 eV. A shell may have gaps between its marks, so its centre is a mean and needn't be a level. Weight in a distant band can pull a mark far out, and the centre too.", "Densities of states are of both spins, and are converged to about 5%, except beside narrow peaks and in dips. Those at the Fermi level are averaged over about 0.1 eV, so beside a steep edge they take in its tail.", "The rest of the states lies in shells that aren't named, such as most elements' outer s, or in no orbital, as between the atoms. Most metals' empty p shells aren't projected on, so their neighbours' counts and shares take in part of that weight.", "The empty d shell of Ba is projected on for the shares, and not for the counts.", "The d shell of Ba is wide enough to take in part of the neighbours' states, so its weight at the Fermi level can be too high.", "These states are calculated without spin–orbit coupling, which would split Ba 5p and Bi 6p."], "values": {"filled_shells": {"Ba 5p": {"electrons_per_atom": 6.0, "centre_eV": -13.84, "lower_mark_eV": -14.3, "upper_mark_eV": -13.3}, "Ga 4s": {"electrons_per_atom": 1.5, "centre_eV": -5.6, "lower_mark_eV": -9.1, "upper_mark_eV": -1.5}, "Ga 4p": {"electrons_per_atom": 2.2, "centre_eV": null, "lower_mark_eV": null, "upper_mark_eV": -0.4}, "Bi 6s": {"electrons_per_atom": 1.8, "centre_eV": -10.4, "lower_mark_eV": -11.5, "upper_mark_eV": -8.2}, "Bi 6p": {"electrons_per_atom": 4.2, "centre_eV": -1.75, "lower_mark_eV": -4.3, "upper_mark_eV": -0.5}}, "states_at_the_fermi_level_per_eV_per_atom": 0.43, "mean_states_per_eV_per_atom_in_ranges_from_the_fermi_level": {"−1.5 to 0 eV": 0.71, "−0.3 to 0 eV": 0.49, "0 to 0.3 eV": 0.27, "0 to 1.5 eV": 0.31}, "shares_at_the_fermi_level_percent": {"Bi 6p": 45, "Ba 5d": 32, "Ga 4p": 10, "Ga 4s": 5, "Bi 6s": 1, "the rest": 5}, "states_at_the_fermi_level_per_eV_per_atom_of_its_element": {"Ba 5d": 0.33, "Ga 4s": 0.14, "Ga 4p": 0.27, "Bi 6s": 0.014, "Bi 6p": 0.47}}, "structure": {"cell": {"a": 17.695, "b": 4.754, "c": 13.146, "beta": 126.54}, "sites": [["Ba", "2a", 0, 0, 0], ["Ba", "4i", 0.3139, 0, 0.423], ["Ba", "4i", 0.3709, 0, 0.1876], ["Ga", "4i", 0.3474, 0, 0.6973], ["Bi", "2c", 0, 0, 0.5], ["Bi", "4i", 0.0575, 0, 0.3046], ["Bi", "4i", 0.3093, 0, 0.8738]], "relaxed_in": "r²SCAN+rVV10", "starting_structure": "a calculated one from the Alexandria database"}, "ground_state": {"method": "r²SCAN+rVV10", "program": "our DFT code", "energy_above_hull_meV_per_atom": 71, "magnetic_order": "none"}, "notes_on_the_results": {"notes": ["Part of Ga 4p lies far down, among the s bands, which pull its lower mark down to −11.2 eV, and can pull its centre too, which comes out at −2.77 eV, so neither is given as a value.", "Within 1.5 eV of the Fermi level the density of states, per eV and atom and averaged over about 0.1 eV, is highest (1.04) at −1.35 eV. It stays above half of that from −2.83 to −0.23 eV, which reaches beyond those 1.5 eV. Within 1.5 eV of the Fermi level it is lowest (0.084) at +0.35 eV."]}, "run_times": {"this_property": ["Our DFT code, r²SCAN+rVV10 single point with density of states, 2 runs (12 atoms, 8×8×8 k-mesh, 15×15×15 k-mesh for the density of states): 4.0 to 4.8 min each on 16 vCPUs (AMD EPYC).", "Of these, the runs added for the analysis of the shells (methods run: r²SCAN+rVV10) used 76 vCPU-minutes.", "Of these, the runs added for the analysis of the Fermi level (methods run: r²SCAN+rVV10) used 65 vCPU-minutes.", "A calculation may also rest on runs that weren't added for it."]}}